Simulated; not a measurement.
{"formula": "BaYb2CuO5", "space_group": "Pnma", "property": "a calculation that gave no result", "of": "relaxed structure and ground state", "method": {"name": "LAK", "program": "VASP 6.6.1", "in_general": "The crystal is relaxed with density functional theory in VASP, a plane-wave PAW code, using LAK, a meta-GGA functional, with spin. DFT starts from a learned potential's guess (PET-MAD or PET-OMat) where that lies near the starting structure, and from the starting structure too where the guess goes far. A few collinear magnetic orders are tried wherever a moment survives, and the relaxation keeps the starting symmetry unless such an order lowers it. All this is at 0 K, for perfectly ordered crystals, without zero-point energy, spin–orbit coupling, a Hubbard U or long-range dispersion forces. VASP gives the energies, forces and stresses, and our own optimiser moves the atoms and the cell, with the stress corrected for the finite cutoff."}, "notes": ["Its times may leave out other runs that it had begun."], "structure": {"relaxed_in": null, "starting_structure": "a measured one from the Crystallography Open Database", "before_relaxation": {"space_group": "Pnma", "cell": {"a": 12.065, "b": 5.615, "c": 7.057}, "sites": [["Ba", "4c", 0.0952, 0.25, 0.0708], ["Yb", "4c", 0.2116, 0.25, 0.6176], ["Yb", "4c", 0.4262, 0.25, 0.8972], ["Cu", "4c", 0.3406, 0.25, 0.2874], ["O", "4c", 0.3989, 0.25, 0.5847], ["O", "8d", 0.0671, 0.5065, 0.6649], ["O", "8d", 0.2279, 0.0025, 0.3594]]}}, "notes_on_the_results": {"notes": ["It was stopped before it finished."]}, "run_times": {"this_calculation": ["The learned potential PET-MAD, first guess at the structure, which DFT may not use (36 atoms): 11 s on 4 vCPUs (Intel Xeon).", "VASP, LAK single point, unfinished (36 atoms, 12 k-points, spin-polarised, light settings): 6.0 h on 4 vCPUs (AMD EPYC).", "Together these used 24 vCPU-hours."]}}